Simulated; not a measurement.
{"formula": "PtSe2", "space_group": "P-3m1", "property": "relaxed structure and ground state", "method": {"name": "r²SCAN", "program": "dft", "spin_orbit_shift_from": {"band gap": "r²SCAN+SOC", "formation energy": "r²SCAN+SOC"}, "in_general": "The crystal is relaxed with density functional theory in a plane-wave PAW code, using r²SCAN, a meta-GGA functional, with spin. DFT starts from a learned potential's guess (PET-MAD or PET-OMat) where that lies near the starting structure, and from the starting structure too where the guess goes far. A few collinear magnetic orders are tried wherever a moment survives, and the relaxation keeps the starting symmetry unless such an order lowers it. All this is at 0 K, for perfectly ordered crystals, without zero-point energy, spin–orbit coupling, a Hubbard U or long-range dispersion forces."}, "values": {"volume_Å3_per_atom": 23.26, "density_g_per_cm3": 8.4, "formation_energy_eV_per_atom": -0.458, "cohesive_energy_eV_per_atom": 4.04, "band_gap_eV": 0.55, "least_direct_gap_eV": 0.86, "formation_energy_with_spin_orbit_eV_per_atom": -0.451, "band_gap_with_spin_orbit_eV": 0.55, "magnetic_order": "none"}, "structure": {"cell": {"a": 3.717, "c": 5.831}, "sites": [["Pt", "1a", 0, 0, 0], ["Se", "2d", "1/3", "2/3", 0.2249]], "relaxed_in": "r²SCAN", "starting_structure": "a measured one from the Crystallography Open Database", "before_relaxation": {"space_group": "P-3m1", "cell": {"a": 3.731, "c": 5.072}, "sites": [["Pt", "1a", 0, 0, 0], ["Se", "2d", "1/3", "2/3", 0.25]]}}, "measured": ["Measured at an unlisted temperature: a = 3.731 Å and c = 5.072 Å (Zeitschrift für Physikalische Chemie, Abteilung B: Chemie der Elementarprozesse, Aufbau der Materie 2, 349, 1929; COD 1539198). Cells that old were often given in kX units, and so may be 0.2% too short. The relaxed volume is 14.1% larger. In the measured cell, the relaxed fractional coordinates put every atom within 0.13 Å of its measured place."], "notes_on_the_results": {"notes": ["Relaxed PtSe₂: space group P-3m1, 3 atoms in the primitive cell, 23.26 Å³ per atom, 8.40 g/cm³", "Neighbours: Pt has 6 Se at 2.52 Å [PtSe₆ octahedron, angles 85 to 95°]. Se has 3 Pt at 2.52 Å. The shortest Pt–Pt distance is 3.72 Å.", "The strongest bonds, judged by their lengths, form layers, and the shortest contact between those is Se–Se at 3.86 Å.", "Formation energy: −0.458 eV per atom, from fcc Pt (space group Fm-3m) and trigonal Se (space group P3_121).", "Magnetism: no moments survive from a start with parallel spins.", "Band gap (r²SCAN): 0.55 eV, indirect, from a point near k = (0.01, 0.11, 0.05) to a point near k = (0, 0.27, 0.32). The least direct gap is 0.86 eV, at a point near k = (0, 0.25, 0.27). Here k is in the reciprocal axes of the conventional cell.", "Band gap in r²SCAN, with spin–orbit coupling: 0.55 eV, against 0.55 eV without it. With it the least direct gap is 0.84 eV.", "In r²SCAN the coupling raises the formation energy by 0.007 eV per atom, to −0.451."]}, "run_times": {"this_calculation": ["r²SCAN single point, 3 runs (3 atoms): from 2 s (240 k-points) to 4 s (800 k-points) on 4 vCPUs (AMD EPYC), summing to 10 s.", "r²SCAN relaxation, 3 runs (3 atoms): from 5 s (288 k-points, 2 steps) to 23 s (288 k-points, 10 steps) on 4 vCPUs (AMD EPYC), summing to 43 s.", "r²SCAN single point with band energies, 5 runs (3 atoms, 450 k-points): from 2 s (bands at 15 k-points) to 5 s (bands at 209 k-points) on 4 vCPUs (AMD EPYC), summing to 16 s.", "r²SCAN+SOC single point with band energies (3 atoms, 240 k-points, bands at 12 k-points): 8 s on 4 vCPUs (AMD EPYC).", "Together these used 5.1 vCPU-minutes."]}}